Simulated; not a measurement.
{"formula": "BaPt2Ge2", "space_group": "C2/c", "property": "plasma frequency and Fermi velocity", "method": {"name": "r²SCAN", "program": "The DFT code and BoltzTraP2 26.3.1", "known_error": "In our tests on 28 metals, its plasma frequencies missed the measured ones by 13% in the median and were mostly too high, most of all in the magnets Fe and FeSn, at 1.7 and 2.6 times the measured."}, "notes": ["BoltzTraP2 interpolated the bands from 1910 irreducible k-points. The sums over the Fermi surface are at 300 K, without spin–orbit coupling. The plasma frequency is Drude's, unscreened. All electrons are taken to have one mean free path λ, which isn't calculated. Correlations that make electrons heavier are left out."], "values": {"plasma_frequency_eV": 2.82, "rms_fermi_velocity_1e5_m_per_s": 4.63, "resistivity_times_mean_free_path_1e-16_ohm_m2": 30.0, "lowest_plasma_frequency_eV": 2.46, "highest_plasma_frequency_eV": 3.04, "resistivity_times_mean_free_path_along_best_axis_1e-16_ohm_m2": 26.6, "resistivity_times_mean_free_path_along_worst_axis_1e-16_ohm_m2": 39.2}, "structure": {"cell": {"a": 11.343, "b": 6.993, "c": 8.005, "beta": 132.87}, "sites": [["Ba", "4e", 0, 0.1206, 0.25], ["Pt", "8f", 0.1165, 0.3965, 0.7077], ["Ge", "8f", 0.179, 0.3466, 0.0733]], "relaxed_in": "r²SCAN", "starting_structure": "a calculated one from the Alexandria database"}, "ground_state": {"method": "r²SCAN", "program": "dft", "energy_above_hull_meV_per_atom": 0, "magnetic_order": "none"}, "notes_on_the_results": {"notes": ["The plasma frequency is 3.04 eV at 13° from a, 2.94 along b and 2.46 at 13° from the normal to the ab plane, with a root mean square of 2.82. On their own k-mesh, these sums have 0.33 states per eV and atom at the Fermi level.", "The resistivity times λ is 26.6 × 10⁻¹⁶ Ω m² at 8° from a, 27.1 along b and 39.2 at 8° from the normal to the ab plane, with a harmonic mean of 30.0."]}, "run_times": {"this_property": ["r²SCAN single point with band energies, 8 runs (10 atoms, 192 k-points): from 12 s (bands at 100 k-points) to 38 s (bands at 955 k-points) on 16 vCPUs (AMD EPYC), summing to 3.7 min.", "BoltzTraP2, band interpolation and Boltzmann transport, 4 runs (10 atoms, 4 bands): from 4 s (100 irreducible k-points) to 21 s (1,910 irreducible k-points) on 4 vCPUs (AMD EPYC), summing to 34 s.", "Together these used 61 vCPU-minutes."]}}